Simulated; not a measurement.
{"formula": "Ca5SnSe6", "space_group": "C2/m", "property": "spin–orbit splittings at the band edges", "method": {"name": "r²SCAN with spin–orbit coupling", "program": "dft", "known_error": "In our tests on 11 semiconductors with no atom heavier than tellurium, r²SCAN's split-off energies were typically 5% under the measured ones (in Carrier and Wei, arXiv:cond-mat/0403409), while its gaps are usually too narrow, and its spin splittings have had only one test against measurement (Sakano et al., arXiv:1205.3005)."}, "notes": ["The bands, and so the gap, were made self-consistent with spin–orbit coupling, with no atom moved.", "The crystal has an inversion, which with time reversal keeps every level twofold, so no band's spins are split.", "Coordinates of k are in the reciprocal axes of the conventional cell.", "The remaining notes are on the crystal's structure and ground state.", "The gap in r²SCAN+rVV10 is typically 20 to 30% too narrow, by our tests."], "structure": {"cell": {"a": 7.272, "b": 12.596, "c": 7.268, "beta": 109.49}, "sites": [["Ca", "2a", 0, 0, 0], ["Ca", "4g", 0, 0.3353, 0], ["Ca", "4h", 0, 0.1672, 0.5], ["Sn", "2d", 0, 0.5, 0.5], ["Se", "4i", 0.2464, 0, 0.7521], ["Se", "8j", 0.2471, 0.1687, 0.2476]], "relaxed_in": "r²SCAN+rVV10", "starting_structure": "a calculated one from the Alexandria database"}, "values": {"r²SCAN_gap_without_the_coupling_eV": 2.14, "r²SCAN_gap_with_the_coupling_eV": 2.13, "valence_top_at": "near k = (0.22, 0, 0.28)", "conduction_bottom_at": "zone-boundary point k = (0, 1, 0)", "valence_spin_splitting_meV": 0, "valence_spin_splitting_coefficient_α_eV_Å": 0, "conduction_spin_splitting_meV": 0, "conduction_spin_splitting_coefficient_α_eV_Å": 0}, "ground_state": {"method": "r²SCAN+rVV10", "program": "dft", "energy_above_hull_meV_per_atom": 26, "magnetic_order": "none"}, "notes_on_the_results": {"notes": ["Without the coupling, neither edge is a threefold level that lies clear of the other bands, so no split-off energy is given."]}, "run_times": {"this_property": ["r²SCAN single point, 2 runs (12 atoms): 19 s (36 k-points) and 31 s (5×5×5 k-mesh) on 4 vCPUs (AMD EPYC).", "r²SCAN single point with band energies (12 atoms, 36 k-points, bands at 80 k-points): 17 s on 16 vCPUs (AMD EPYC).", "r²SCAN single point with band energies (12 atoms, 36 k-points, bands at 38 k-points): 29 s on 4 vCPUs (AMD EPYC).", "r²SCAN+SOC single point with band energies (12 atoms, 36 k-points, with a search for the band edges over many further k-points): 18 s on 16 vCPUs (AMD EPYC).", "Together these used 15 vCPU-minutes."]}}